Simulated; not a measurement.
{"formula": "KUOS2", "space_group": "P2_1/m", "property": "relaxed structure and formation energy", "method": {"name": "r²SCAN+rVV10", "program": "dft", "known_error": "On compounds of Pa to Cm in our tests, with or without rVV10, it missed over 50 measured formation enthalpies by 0.07 to 0.08 eV per atom and 147 volumes by 2.2% on average. Its competing phases and elements may have used any of our builds. Put on one zero, their energies agreed within 0.13 meV per atom in nine of ten, but about one magnetic run in fifty ended in another state."}, "notes": ["A learned potential took the relaxation's first steps, and DFT finished it. No distortion of lower symmetry was looked for, except any that an order of spins or orbitals brings, so the crystal may be unstable against one.", "The values with spin–orbit coupling rest on a further run, with no atom moved and the spins started along c. All the others leave it out. With Pa to Cm we haven't tested the coupling's effect on the formation energy against measurement, and it can differ much between functionals and between programs.", "The hull is built from a list of measured and predicted phases of these elements, in the same method. Most of those were relaxed by a learned potential and then loosely by DFT, which in a few left the potential's cell as it was.", "In our tests the cohesive energies of Th to Cm missed by up to 1 eV per atom.", "A label such as S1 counts that element's sites, in the structure's order.", "Our list of phases has no other structure of this formula, so none was compared.", "A partly filled 5f shell has several states in r²SCAN, and a calculation can end in one that is up to 0.1 eV per atom above the lowest, with another gap and another ranking of the magnetic orders.", "The moments on uranium are the spins alone, without the orbital moment, which opposes the spin and is usually as large or larger. The real moments on uranium, and their order, may be quite different, or they may vanish.", "Uranium has no stable isotope, so this crystal is radioactive.", "Its gap is called direct or indirect in the zone of the magnetic cell, which is twice as large as the crystal's primitive cell and folds its bands. r²SCAN puts the filled 5f levels of uranium too high and the empty ones too low, so the real gap may be much wider than r²SCAN's.", "With spin–orbit coupling a gap in r²SCAN+rVV10 is usually too narrow, so it needn't be nearer the real one than the gap without.", "r²SCAN+rVV10 can choose the wrong magnetic order, or give one to a crystal that really has none."], "values": {"formation_energy_eV_per_atom": -2.125, "energy_above_hull_meV_per_atom": 60, "cohesive_energy_eV_per_atom": 5.31, "band_gap_eV": 1.01, "gap_is_direct": true, "least_direct_gap_eV": 1.01, "density_g_per_cm3": 4.78, "volume_Å3_per_atom": 24.83, "magnetic_order": "antiferromagnetic", "kind_of_order_is_decided_in_this_method": true, "net_moment_μB_per_formula_unit": 0.0, "formation_energy_with_spin_orbit_eV_per_atom": -2.143, "band_gap_with_spin_orbit_eV": 0.78, "dimensions_of_bonding": 3, "is_polar": false, "nearest_neighbours_Å": {"U–O": 1.84, "U–S": 2.66, "K–O": 2.67}, "neighbours": {"K": "2 O at 2.67 Å (99° apart) and 5 S (1 at 3.30, 2 at 3.33 and 2 at 3.40 Å)", "U": "1 O at 1.84 Å and 5 S (2 at 2.66, 1 at 2.72 and 2 at 2.78 Å) [UOS₅ octahedron, uneven bonds, angles 82 to 100°]", "O": "1 U at 1.84 Å and 2 K at 2.67 Å", "S1": "2 U at 2.66 Å (100° apart) and 3 K (1 at 3.30 and 2 at 3.33 Å)", "S2": "3 U (1 at 2.72 and 2 at 2.78 Å) and 2 K at 3.40 Å"}, "lowest_mixture_of_other_formulas": [{"formula": "UOS", "space_group": "P4/nmm", "share_of_atoms": 0.388, "formation_energy_eV_per_atom": -2.818, "structure_is_from": "the Materials Project"}, {"formula": "K3US4", "space_group": "P2/c", "share_of_atoms": 0.282, "formation_energy_eV_per_atom": -1.636, "structure_is_from": "Alexandria"}, {"formula": "K2UO2S2", "space_group": "C2/m", "share_of_atoms": 0.247, "formation_energy_eV_per_atom": -2.307, "structure_is_by_analogy": true}, {"formula": "K2S5", "space_group": "P2_12_12_1", "share_of_atoms": 0.082, "formation_energy_eV_per_atom": -0.723, "structure_is_from": "the Materials Project"}], "energy_above_that_mixture_meV_per_atom": 60}, "structure": {"cell": {"a": 7.336, "b": 4.072, "c": 8.614, "beta": 105.27}, "sites": [["K", "2e", 0.1964, 0.25, 0.3153], ["U", "2e", 0.3069, 0.25, 0.8197], ["O", "2e", 0.0469, 0.25, 0.7576], ["S", "2e", 0.6589, 0.25, 0.3697], ["S", "2e", 0.6856, 0.25, 0.9592]], "relaxed_in": "r²SCAN+rVV10", "before_relaxation": {"source": "a calculated one from the Alexandria database", "space_group": "P2_1/m", "cell": {"a": 7.579, "b": 4.054, "c": 8.883, "beta": 106.14}, "sites": [["K", "2e", 0.1976, 0.25, 0.316], ["U", "2e", 0.3113, 0.25, 0.8226], ["O", "2e", 0.0542, 0.25, 0.76], ["S", "2e", 0.6558, 0.25, 0.3623], ["S", "2e", 0.6781, 0.25, 0.9616]]}}, "notes_on_the_results": {"notes": ["Through its 1 O and 5 S, U shares edges with 4 U. That count leaves out K.", "The formation energy is relative to bcc K, α-U, O₂ molecules and orthorhombic S₈."]}, "run_times": {"relaxation_and_ground_state": ["The learned potential PET-OMat, first guess at the structure, which DFT may not use (10 atoms): 9 s on 4 vCPUs (AMD EPYC).", "r²SCAN+rVV10 single point, 7 runs (10 atoms): from 6 s (48 k-points, light settings) to 28 s (36 k-points, spin-polarised) on 4 vCPUs, summing to 95 s.", "r²SCAN+rVV10 single point, 11 runs (spin-polarised): from 5 s (20 atoms, 24 k-points, light settings) to 36 s (10 atoms, 160 k-points) on 16 vCPUs, summing to 1.9 min.", "r²SCAN+rVV10 relaxation (10 atoms, 72 k-points, spin-polarised, 8 steps): 2.3 min on 16 vCPUs (Intel Xeon).", "r²SCAN+rVV10 single point with band energies, 3 runs (20 atoms, spin-polarised): from 18 s (18 k-points, bands at 13 k-points) to 66 s (80 k-points, bands at 106 k-points) on 16 vCPUs, summing to 1.8 min.", "r²SCAN+rVV10+SOC single point with band energies, 2 runs (20 atoms, 18 k-points): 43 s (bands at 13 k-points) and 51 s (with a search for the band edges over many further k-points) on 16 vCPUs (AMD EPYC).", "Together these used 2.1 vCPU-hours."]}}